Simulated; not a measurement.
{"formula": "Ba4U3O10", "space_group": "C2", "property": "relaxed structure and formation energy", "method": {"name": "r²SCAN+U (U = 1 eV on uranium)", "program": "dft", "known_error": "On oxides and halides of Ce and uranium in our tests, it missed measured formation enthalpies by 0.04 eV per atom on average."}, "notes": ["A learned potential took the relaxation's first steps, and DFT finished it. No distortion of lower symmetry was looked for, except any that an order of spins or orbitals brings, so the crystal may be unstable against one.", "The values with spin–orbit coupling rest on a further run, with no atom moved and the spins started along c. All the others leave it out.", "The hull is built from a list of measured and predicted phases of these elements, in the same method. Most of those were relaxed by a learned potential and then loosely by DFT, which in a few left the potential's cell as it was.", "The energies of the metals with a U, and of O₂, F₂ and Cl₂, each have a shift that is fitted to measured formation enthalpies.", "A label such as Ba1 counts that element's sites, in the structure's order.", "The formation energy is relative to bcc Ba, uranium's fitted energy and O₂'s fitted energy.", "The moments on uranium are the spins alone, without the orbital moment, which opposes the spin and is usually as large or larger. The real moments on uranium, and their order, may be quite different, or they may vanish.", "Uranium has no stable isotope, so this crystal is radioactive.", "The formation energy isn't corrected for spin–orbit coupling.", "In our tests on UO₂, CeO₂ and CeF₃, the gap in r²SCAN+U was about 1 to 3 eV too narrow (against the measured gaps in Chen and Kaltsoyannis, J. Phys. Chem. C 126, 11426, 2022; Lukens et al., Chemical Science, 2023; and Itoh et al., Journal of Luminescence, 2009).", "With spin–orbit coupling a gap in r²SCAN+U is usually too narrow, so it needn't be nearer the real one than the gap without.", "r²SCAN+U can choose the wrong magnetic order, or give one to a crystal that really has none."], "caution": "Some of these results are doubtful; see the notes after them.", "values": {"formation_energy_eV_per_atom": -3.336, "energy_above_hull_meV_per_atom": 42, "band_gap_eV": 0.97, "gap_is_direct": false, "least_direct_gap_eV": 1.08, "density_g_per_cm3": 7.54, "volume_Å3_per_atom": 18.44, "magnetic_order": "ferromagnetic", "kind_of_order_is_decided_in_this_method": false, "net_moment_μB_per_formula_unit": 6.0, "band_gap_with_spin_orbit_eV": 0.82, "dimensions_of_bonding": 3, "is_polar": true, "nearest_neighbours_Å": {"U–O": 2.23, "Ba–O": 2.52}, "neighbours": {"Ba1": "12 O at 2.83 to 3.56 Å [BaO₁₂ cuboctahedron]", "Ba2": "9 O (1 at 2.52 and 8 at 2.90 to 3.48 Å)", "U1 and U2": "6 O at 2.23 to 2.26 Å [UO₆ octahedron, angles 84 to 98°]", "O1": "2 U at 2.24 and 2.25 Å (168° apart) and 4 Ba (2 at 2.83 to 2.89 and 2 at 3.47 to 3.56 Å)", "O2, O3 and O5": "2 U at 2.23 to 2.26 Å (174 to 179° apart) and 4 Ba at 2.87 to 3.37 Å", "O4": "1 U at 2.23 Å and 5 Ba (1 at 2.52 and 4 at 2.92 to 3.48 Å)"}, "shortest_distances_of_other_pairs_Å": {"Ba–U": 3.64}, "lowest_mixture_of_other_formulas": [{"formula": "BaUO3", "space_group": "Pnma", "share_of_atoms": 0.588, "formation_energy_eV_per_atom": -3.439, "structure_is_from": "the Materials Project"}, {"formula": "Ba2UO4", "space_group": "Pbam", "share_of_atoms": 0.412, "formation_energy_eV_per_atom": -3.29, "structure_is_from": "Alexandria"}], "energy_above_that_mixture_meV_per_atom": 42}, "structure": {"cell": {"a": 6.324, "b": 6.36, "c": 15.895, "beta": 101.17}, "sites": [["Ba", "4c", 0.0496, 0, 0.1413], ["Ba", "4c", 0.1986, 0.9544, 0.4101], ["U", "2a", 0, 0.4719, 0], ["U", "4c", 0.1438, 0.4682, 0.2867], ["O", "4c", 0.0966, 0.4419, 0.1428], ["O", "4c", 0.0992, 0.2101, 0.7192], ["O", "4c", 0.1067, 0.7165, 0.7131], ["O", "4c", 0.2285, 0.4987, 0.429], ["O", "4c", 0.2383, 0.2093, 0.9951]], "relaxed_in": "r²SCAN+U (U = 1 eV on uranium)", "before_relaxation": {"source": "a calculated one from the Alexandria database", "space_group": "I4/mmm", "cell": {"a": 4.463, "c": 31.4}, "sites": [["Ba", "4e", 0, 0, 0.2951], ["Ba", "4e", 0, 0, 0.4298], ["U", "2a", 0, 0, 0], ["U", "4e", 0, 0, 0.1423], ["O", "4c", 0, 0.5, 0], ["O", "4e", 0, 0, 0.071], ["O", "4e", 0, 0, 0.2124], ["O", "8g", 0, 0.5, 0.1409]]}}, "notes_on_the_results": {"notes": ["The crystal's relaxation began in space group I4/mmm with 17 atoms in the primitive cell, and didn't keep that symmetry.", "Through its 12 O, Ba1 shares faces with 6 Ba and 8 U, and corners with 12 Ba. Through its 9 O, Ba2 shares faces with 5 Ba and 4 U, edges with 4 Ba, and corners with 8 Ba and 1 U. Through its 6 O, U1 shares faces with 8 Ba, and corners with 6 U (U–O–U 168 to 174°). Through its 6 O, U2 shares faces with 8 Ba, and corners with 1 Ba and 5 U (U–O–U 168 to 179°).", "Another structure of this formula, one from Alexandria in space group P-1, lies 2 meV per atom above the crystal, which counts as a tie, and has nearly the same volume.", "The magnetic order is undecided, since the lowest states are too close to rank with confidence.", "Occupations of the f shells' natural orbitals, out of 1 for each spin, with U = 1 eV on uranium: U1, majority 0.99, 0.98, 0.15, 0.14, 0.09, 0.05 × 2 and minority 0.11, 0.10 × 2, 0.05 × 2, 0.03, 0.00; U2, majority 0.98 × 2, 0.15, 0.14, 0.09, 0.05 × 2 and minority 0.11, 0.10 × 2, 0.05 × 2, 0.03, 0.00. These 5f orbitals are found without spin–orbit coupling, which would mix them, so the real states are combinations of them.", "The electrons with a U may settle in several states, and this is the lowest that a search found in this cell. The orbitals with a U have less symmetry than the starting structure, and the atoms were free to follow. An order of f orbitals can distort a crystal far more here than it really does.", "The band gap is indirect, from Γ to the zone-boundary point k = (1, 0, −0.5). Both edges of the gap belong to the majority spin. The least direct gap within one spin lies at Γ. Here k is in the reciprocal axes of the conventional cell."]}, "run_times": {"relaxation_and_ground_state": ["The learned potential PET-OMat, first guess at the structure, which DFT may not use (17 atoms): 12 s on 4 vCPUs (AMD EPYC).", "r²SCAN+U single point, 24 runs: from 28 s (17 atoms, 24 k-points, light settings) to 9.7 min (17 atoms, 120 k-points, spin-polarised) on 4 vCPUs, summing to 60 min.", "r²SCAN+U single point, 3 runs (spin-polarised): from 85 s (34 atoms, 60 k-points) to 1.9 min (68 atoms, 8 k-points, light settings) on 16 vCPUs (AMD EPYC), summing to 4.9 min.", "r²SCAN+U search for the lowest filling of the orbitals, 3 runs (17 atoms, spin-polarised, light settings): from 27 s (15 k-points) to 6.0 min (25 k-points) on 4 vCPUs, summing to 8.9 min.", "r²SCAN+U relaxation, 2 runs (17 atoms, spin-polarised): 8.4 min (75 k-points, 11 steps) and 12 min (81 k-points, 20 steps) on 16 vCPUs.", "r²SCAN+U single point with band energies, 2 runs (17 atoms, spin-polarised): 85 s (48 k-points, bands at 12 k-points) and 9.9 min (120 k-points, bands at 148 k-points) on 4 vCPUs.", "r²SCAN+U single point with band energies (17 atoms, 120 k-points, bands at 27 k-points, spin-polarised): 12 s on one H100 GPU.", "r²SCAN+U+SOC single point with band energies, 2 runs (17 atoms, 48 k-points): 4.4 min (bands at 12 k-points) and 24 min (with a search for the band edges over many further k-points) on 16 vCPUs (AMD EPYC).", "Together these used 20 vCPU-hours and 12 s of an H100."]}}